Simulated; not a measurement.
{"formula": "C9H14Br4", "space_group": "P-1", "property": "refractive index and optical absorption", "method": {"name": "r²SCAN+rVV10 by independent particles, moved to HSE06's gap, without excitons, local fields, phonons or spin–orbit coupling", "program": "dft", "known_error": "In our tests on three crystals of molecules or rare-gas atoms the refractive index was 6 to 9% too high, partly because their relaxed cells are denser than the measured ones."}, "notes": ["The onsets rest on HSE06's gap, which is too narrow in such crystals, and leave out excitons, which lower a real edge and so take back much of that error, or reverse it. In our two tests, that gap lay 0.3 and 0.4 eV above the measured edge of absorption.", "Coordinates of k are in the reciprocal axes of the conventional cell.", "The remaining notes are on the crystal's structure and ground state.", "In a crystal of molecules, the gap in r²SCAN+rVV10 was typically 35 to 45% narrower than by G₀W₀ in our tests."], "caution": "Some of these results are doubtful; see the notes after them.", "values": {"refractive_index_at_long_wavelengths": 1.75, "electronic_permittivity": 3.06, "refractive_index_at_589_nm": 1.78, "refractive_index_at_589_nm_by_polarisation": {"at 23° from c": 1.75, "at 32° from b": 1.77, "at 33° from a": 1.8}, "birefringence_at_long_wavelengths": 0.052, "birefringence_at_589_nm": 0.056, "abbe_number": 42, "onset_of_direct_absorption_at_1_per_μm_eV": 4.92, "onset_above_band_gap_eV": 0.12, "onset_of_direct_absorption_at_10_per_μm_eV": 6.16, "direct_absorption_at_589_nm_per_μm": 0, "efficiency_of_an_ideal_solar_cell_0.5_μm_thick_by_direct_absorption_percent": 0.0}, "structure": {"cell": {"a": 7.259, "b": 9.118, "c": 9.326, "alpha": 100.82, "beta": 91.84, "gamma": 99.24}, "sites": [["C", "2i", 0.0166, 0.2676, 0.253], ["C", "2i", 0.0511, 0.8337, 0.6413], ["C", "2i", 0.082, 0.7807, 0.9], ["C", "2i", 0.2476, 0.8315, 0.5927], ["C", "2i", 0.2876, 0.7597, 0.9147], ["C", "2i", 0.307, 0.6756, 0.5557], ["C", "2i", 0.3286, 0.612, 0.8197], ["C", "2i", 0.3488, 0.7695, 0.0751], ["C", "2i", 0.4198, 0.6318, 0.6775], ["H", "2i", 0.006, 0.3848, 0.3009], ["H", "2i", 0.002, 0.7139, 0.9704], ["H", "2i", 0.0318, 0.9502, 0.6811], ["H", "2i", 0.0719, 0.8991, 0.9422], ["H", "2i", 0.1651, 0.2655, 0.2395], ["H", "2i", 0.185, 0.5875, 0.5169], ["H", "2i", 0.2007, 0.5275, 0.7984], ["H", "2i", 0.2634, 0.8888, 0.5], ["H", "2i", 0.3422, 0.9053, 0.6803], ["H", "2i", 0.3776, 0.8564, 0.8848], ["H", "2i", 0.3955, 0.6753, 0.4631], ["H", "2i", 0.4249, 0.5634, 0.882], ["H", "2i", 0.466, 0.5249, 0.6326], ["H", "2i", 0.4525, 0.2836, 0.2948], ["Br", "2i", 0.1311, 0.2279, 0.5356], ["Br", "2i", 0.2296, 0.5928, 0.1496], ["Br", "2i", 0.2881, 0.9504, 0.2025], ["Br", "2i", 0.3774, 0.2175, 0.901]], "relaxed_in": "r²SCAN+rVV10", "starting_structure": "a measured one from the Crystallography Open Database"}, "ground_state": {"method": "r²SCAN+rVV10", "program": "dft", "energy_above_hull_meV_per_atom": 92, "magnetic_order": "none"}, "notes_on_the_results": {"notes": ["Every transition is moved up by 1.07 eV, which makes the least direct gap 4.85 eV, as in HSE06. The band gap in HSE06 is 4.80 eV, and without phonons nothing is absorbed between the two.", "The transition across r²SCAN+rVV10's least direct gap, at a point near k = (−0.06, 0.31, 0.21), is forbidden or nearly so: its Kane energy 2|p|²/m is under 0.01 eV. The first transition at that point whose mean Kane energy is 1 eV or more lies 2.29 eV higher.", "Some polarisation reaches 1 per μm at 4.86 eV, and at 4.98 eV all of them do, a spread of 0.12 eV. The first polarisation lies at 7° from c and the last at 48° from b, 77° apart.", "Up to 12 eV, the mean ε₂, smoothed by 0.1 eV, has peaks of 0.56 at 5.5 eV, 2.3 at 7.5 eV, 3.4 at 8.7 eV and 4.0 at 10.4 eV.", "Spin–orbit coupling, which is left out, narrows the band gap by 0.07 eV, and may move the onsets by as much."]}, "run_times": {"this_property": ["HSE06 single point with band energies (54 atoms, 12 k-points, bands at 7 k-points): 33 s on 16 vCPUs (AMD EPYC).", "r²SCAN+rVV10 single point with independent-particle optics (54 atoms, 36 k-points, 217 bands, k·p interpolation between the k-points): 41 s on 16 vCPUs (AMD EPYC).", "r²SCAN+rVV10 single point with independent-particle optics (54 atoms, 36 k-points, 1 k-point for the optics, 85 empty bands): 28 s on 16 vCPUs (AMD EPYC).", "Together these used 27 vCPU-minutes."]}}